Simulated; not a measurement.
{"material": "Hg₀.₂₅Mg₀.₇₅S₀.₆₈₇₅Te₀.₃₁₂₅/InAs₀.₃₇₅P₀.₃₇₅Sb₀.₂₅ on InAs(110)", "family": "junctions between semiconductors of different families", "design": {"substrate": "InAs", "face": "110", "first": "Hg0.25Mg0.75S0.6875Te0.3125", "second": "InAs0.375P0.375Sb0.25"}, "junction": "Hg₀.₂₅Mg₀.₇₅S₀.₆₈₇₅Te₀.₃₁₂₅/InAs₀.₃₇₅P₀.₃₇₅Sb₀.₂₅ on InAs(110)", "substrate": "InAs", "face": "110", "method": "VASP. Each layer is strained to the substrate's lattice and relaxed in r²SCAN+rVV10. Its band edges are HSE06's, plus the shift that spin–orbit coupling gives the valence edge in r²SCAN. A superlattice of the two, relaxed in r²SCAN, lines them up. An alloy's conduction edge is the centre of its lowest unfolded valley. Its valence edge comes from the centre of its cell's three top levels, split again by the standard three-band formula, with its parents' calculated splitting under this strain and the cell's own strength of spin–orbit coupling.", "check_against_measurements": {"summary": "Against 14 measured junctions between families, the barrier for holes missed by 0.38 eV on average and by up to 0.75. Ten have germanium or its tin alloy as one side, six of them from one laboratory, and all ten steps came out too large in size. Only two join a III–V to a II–VI, and both came out about 0.2 eV too small. The other two, with silicon and copper chloride, came out 0.6 eV too small, and silicon-rich layers were left out of these rules after that was seen. Ten were measured on (001), where the offset depends on the interface's make-up, and all were calculated on (110). Barriers for electrons missed by 0.34 on average, their changes were no better than predicting none, and the gaps weren't scored.", "properties": {"barrier for holes": {"bar": "missed, with values 0.38 eV off on average against a bar of 0.34, though its error in a change is 0.17 where predicting no change has 0.49", "least_change_taken_as_resolved": "0.65 eV"}}, "failed": {"barrier for electrons": "an error in a change of 0.34 eV, against a bar of 0.17 and 0.33 for predicting no change"}}, "limits": "The atoms are at rest and the interfaces abrupt. Each layer is taken as coherent and uniform, whether or not it could be grown so. This method's gaps are mostly too small, by up to about 0.3 eV in cubic III–V compounds, 0.5 in cubic II–VI ones and 0.9 in ZnO, so it can close a narrow gap that is really open. Real interfaces between families mix and dope each other, which is left out. Against the centre of the top levels in cells of 256 atoms, in r²SCAN without spin–orbit coupling, an alloy's valence edge was mostly within 0.04 eV, but up to 0.12 too low in alloys of very unlike anions, whose highest, partly localised level lay up to 0.18 above it. The small cell also mixes the valleys, so the conduction edge can lie 0.3 eV above the cell's lowest level, and is then uncertain by about 0.1.", "definition": "A barrier is the step in energy that a carrier meets in passing from the first layer into the second, as the mean of the superlattice's two interfaces. For electrons it is the second layer's conduction edge less the first's, and for holes the first layer's valence edge less the second's.", "barriers_eV": {"HSE06": {"electrons": -0.535, "holes": -0.708}, "HSE06 with spin–orbit coupling": {"electrons": -0.535, "holes": -0.757}}, "alignment_as_calculated": "of type I, with both carriers in the second layer, though its smaller barrier is near enough to zero for the method's error to change the type", "first_layer": {"material": "Hg0.25Mg0.75S0.6875Te0.3125", "cell": "one special quasirandom structure of 32 atoms", "unstrained_a_by_Vegards_law_A": 5.95, "mean_strain_in_plane_percent": 2.29, "strain_along_growth_axis_percent": -2.15, "mean_tensile_stress_in_plane_GPa": 2.1, "mean_bond_lengths_A": {"Hg–S": 2.624, "Hg–Te": 2.787, "Mg–S": 2.498, "Mg–Te": 2.77}, "band_gap_eV": {"HSE06": 1.737, "HSE06 with spin–orbit coupling": 1.661}, "HSE06_valleys_above_conduction_edge_eV": {"Γ": [0.0], "X": [1.52, 1.53, 1.55], "L": [1.56, 1.71, 1.8, 1.84], "Δ": [1.66, 1.67, 1.64]}, "splitting_of_top_two_valence_bands_from_its_parents_under_this_strain_eV": 0.147, "small_cells_own_highest_level_above_the_valence_edge_eV": 0.052, "structure_before_relaxing": {"cell_A": [[8.607, 0.0, 0.0], [0.0, 12.172, 0.0], [0.0, 0.0, 8.301]], "symbols": ["Hg", "S", "Mg", "S", "Mg", "S", "Mg", "S", "Hg", "S", "Mg", "Te", "Mg", "S", "Hg", "S", "Mg", "Te", "Mg", "S", "Mg", "S", "Mg", "S", "Hg", "S", "Mg", "Te", "Mg", "Te", "Mg", "Te"], "positions_A": [[0.0, 0.0, 1.038], [0.0, 1.522, 3.113], [2.152, 3.043, 3.113], [2.152, 4.564, 1.038], [0.0, 0.0, 5.188], [0.0, 1.522, 7.264], [2.152, 3.043, 7.264], [2.152, 4.564, 5.188], [0.0, 6.086, 1.038], [0.0, 7.608, 3.113], [2.152, 9.129, 3.113], [2.152, 10.65, 1.038], [0.0, 6.086, 5.188], [0.0, 7.608, 7.264], [2.152, 9.129, 7.264], [2.152, 10.65, 5.188], [4.303, 0.0, 1.038], [4.303, 1.522, 3.113], [6.455, 3.043, 3.113], [6.455, 4.564, 1.038], [4.303, 0.0, 5.188], [4.303, 1.522, 7.264], [6.455, 3.043, 7.264], [6.455, 4.564, 5.188], [4.303, 6.086, 1.038], [4.303, 7.608, 3.113], [6.455, 9.129, 3.113], [6.455, 10.65, 1.038], [4.303, 6.086, 5.188], [4.303, 7.608, 7.264], [6.455, 9.129, 7.264], [6.455, 10.65, 5.188]]}, "structure_after_relaxing": {"cell_A": [[8.607, 0.0, 0.0], [0.0, 12.172, 0.0], [0.0, 0.0, 8.234]], "symbols": ["Hg", "S", "Mg", "S", "Mg", "S", "Mg", "S", "Hg", "S", "Mg", "Te", "Mg", "S", "Hg", "S", "Mg", "Te", "Mg", "S", "Mg", "S", "Mg", "S", "Hg", "S", "Mg", "Te", "Mg", "Te", "Mg", "Te"], "positions_A": [[-0.07, 0.239, 1.03], [0.012, 1.725, 3.2], [1.952, 3.194, 3.092], [2.085, 4.47, 1.009], [0.169, 0.181, 5.146], [0.025, 1.743, 7.104], [2.126, 3.12, 7.151], [2.087, 4.592, 5.13], [0.002, 6.023, 1.038], [0.01, 7.528, 3.196], [2.129, 8.927, 3.329], [2.158, 10.702, 1.151], [0.002, 5.98, 5.147], [0.031, 7.456, 7.119], [2.07, 9.117, 7.134], [2.102, 10.751, 5.071], [4.306, 0.25, 0.837], [4.289, 1.725, 3.141], [6.652, 3.182, 3.142], [6.51, 4.451, 1.027], [4.133, 0.006, 5.314], [4.271, 1.732, 7.129], [6.481, 3.07, 7.151], [6.516, 4.594, 5.156], [4.281, 5.883, 1.103], [4.25, 7.497, 3.189], [6.426, 8.764, 3.149], [6.39, 10.62, 1.061], [4.3, 5.748, 4.923], [4.356, 7.478, 7.082], [6.724, 8.938, 7.172], [6.509, 10.72, 5.121]]}}, "second_layer": {"material": "InAs0.375P0.375Sb0.25", "cell": "one special quasirandom structure of 32 atoms", "unstrained_a_by_Vegards_law_A": 6.121, "mean_strain_in_plane_percent": -0.57, "strain_along_growth_axis_percent": 0.34, "mean_tensile_stress_in_plane_GPa": -0.6, "mean_bond_lengths_A": {"In–As": 2.636, "In–P": 2.574, "In–Sb": 2.77}, "band_gap_eV": {"HSE06": 0.493, "HSE06 with spin–orbit coupling": 0.369}, "HSE06_valleys_above_conduction_edge_eV": {"Γ": [0.0], "L": [1.03, 1.04, 0.95, 0.94], "X": [1.47, 1.47, 1.36], "Δ": [1.52, 1.51, 1.41]}, "splitting_of_top_two_valence_bands_from_its_parents_under_this_strain_eV": 0.042, "small_cells_own_highest_level_above_the_valence_edge_eV": 0.03, "structure_before_relaxing": {"cell_A": [[8.607, 0.0, 0.0], [0.0, 12.172, 0.0], [0.0, 0.0, 8.686]], "symbols": ["In", "As", "In", "P", "In", "As", "In", "P", "In", "As", "In", "As", "In", "Sb", "In", "As", "In", "As", "In", "P", "In", "P", "In", "Sb", "In", "P", "In", "Sb", "In", "P", "In", "Sb"], "positions_A": [[0.0, 0.0, 1.086], [0.0, 1.522, 3.257], [2.152, 3.043, 3.257], [2.152, 4.564, 1.086], [0.0, 0.0, 5.429], [0.0, 1.522, 7.6], [2.152, 3.043, 7.6], [2.152, 4.564, 5.429], [0.0, 6.086, 1.086], [0.0, 7.608, 3.257], [2.152, 9.129, 3.257], [2.152, 10.65, 1.086], [0.0, 6.086, 5.429], [0.0, 7.608, 7.6], [2.152, 9.129, 7.6], [2.152, 10.65, 5.429], [4.303, 0.0, 1.086], [4.303, 1.522, 3.257], [6.455, 3.043, 3.257], [6.455, 4.564, 1.086], [4.303, 0.0, 5.429], [4.303, 1.522, 7.6], [6.455, 3.043, 7.6], [6.455, 4.564, 5.429], [4.303, 6.086, 1.086], [4.303, 7.608, 3.257], [6.455, 9.129, 3.257], [6.455, 10.65, 1.086], [4.303, 6.086, 5.429], [4.303, 7.608, 7.6], [6.455, 9.129, 7.6], [6.455, 10.65, 5.429]]}, "structure_after_relaxing": {"cell_A": [[8.607, 0.0, 0.0], [0.0, 12.172, 0.0], [0.0, 0.0, 8.686]], "symbols": ["In", "As", "In", "P", "In", "As", "In", "P", "In", "As", "In", "As", "In", "Sb", "In", "As", "In", "As", "In", "P", "In", "P", "In", "Sb", "In", "P", "In", "Sb", "In", "P", "In", "Sb"], "positions_A": [[0.115, 0.053, 1.082], [0.059, 1.581, 3.237], [2.181, 3.156, 3.253], [2.183, 4.545, 1.094], [0.094, 0.086, 5.434], [0.051, 1.589, 7.623], [2.196, 3.144, 7.61], [2.207, 4.536, 5.423], [0.008, 5.9, 1.155], [0.062, 7.546, 3.218], [2.213, 9.12, 3.238], [2.198, 10.658, 1.098], [0.16, 6.018, 5.338], [0.043, 7.553, 7.621], [2.273, 9.196, 7.615], [2.198, 10.668, 5.416], [4.202, 0.138, 1.051], [4.253, 1.574, 3.24], [6.439, 3.001, 3.129], [6.409, 4.551, 1.095], [4.226, 0.168, 5.47], [4.249, 1.596, 7.625], [6.407, 2.996, 7.732], [6.427, 4.55, 5.424], [4.269, 6.055, 1.094], [4.241, 7.53, 3.236], [6.399, 8.912, 3.257], [6.425, 10.657, 1.099], [4.168, 6.169, 5.428], [4.214, 7.524, 7.627], [6.289, 8.981, 7.599], [6.426, 10.656, 5.415]]}}, "superlattice_before_relaxing": {"cell_A": [[8.607, 0.0, 0.0], [0.0, 12.172, 0.0], [0.0, 0.0, 33.84]], "symbols": ["Hg", "S", "Mg", "S", "Mg", "S", "Mg", "S", "Hg", "S", "Mg", "Te", "Mg", "S", "Hg", "S", "Mg", "Te", "Mg", "S", "Mg", "S", "Mg", "S", "Hg", "S", "Mg", "Te", "Mg", "Te", "Mg", "Te", "Hg", "S", "Mg", "S", "Mg", "S", "Mg", "S", "Hg", "S", "Mg", "Te", "Mg", "S", "Hg", "S", "Mg", "Te", "Mg", "S", "Mg", "S", "Mg", "S", "Hg", "S", "Mg", "Te", "Mg", "Te", "Mg", "Te", "In", "As", "In", "P", "In", "As", "In", "P", "In", "As", "In", "As", "In", "Sb", "In", "As", "In", "As", "In", "P", "In", "P", "In", "Sb", "In", "P", "In", "Sb", "In", "P", "In", "Sb", "In", "As", "In", "P", "In", "As", "In", "P", "In", "As", "In", "As", "In", "Sb", "In", "As", "In", "As", "In", "P", "In", "P", "In", "Sb", "In", "P", "In", "Sb", "In", "P", "In", "Sb"], "positions_A": [[8.537, 0.239, 1.03], [0.012, 1.725, 3.2], [1.952, 3.194, 3.092], [2.085, 4.47, 1.009], [0.169, 0.181, 5.146], [0.025, 1.743, 7.104], [2.126, 3.12, 7.151], [2.087, 4.592, 5.13], [0.002, 6.023, 1.038], [0.01, 7.528, 3.196], [2.129, 8.927, 3.329], [2.158, 10.702, 1.151], [0.002, 5.98, 5.147], [0.031, 7.456, 7.119], [2.07, 9.117, 7.134], [2.102, 10.751, 5.071], [4.306, 0.25, 0.837], [4.289, 1.725, 3.141], [6.652, 3.182, 3.142], [6.51, 4.451, 1.027], [4.133, 0.006, 5.314], [4.271, 1.732, 7.129], [6.481, 3.07, 7.151], [6.516, 4.594, 5.156], [4.281, 5.883, 1.103], [4.25, 7.497, 3.189], [6.426, 8.764, 3.149], [6.39, 10.62, 1.061], [4.3, 5.748, 4.923], [4.356, 7.478, 7.082], [6.724, 8.938, 7.172], [6.509, 10.72, 5.121], [8.537, 0.239, 9.264], [0.012, 1.725, 11.434], [1.952, 3.194, 11.326], [2.085, 4.47, 9.243], [0.169, 0.181, 13.38], [0.025, 1.743, 15.338], [2.126, 3.12, 15.385], [2.087, 4.592, 13.364], [0.002, 6.023, 9.272], [0.01, 7.528, 11.43], [2.129, 8.927, 11.563], [2.158, 10.702, 9.385], [0.002, 5.98, 13.381], [0.031, 7.456, 15.353], [2.07, 9.117, 15.368], [2.102, 10.751, 13.305], [4.306, 0.25, 9.071], [4.289, 1.725, 11.375], [6.652, 3.182, 11.376], [6.51, 4.451, 9.261], [4.133, 0.006, 13.548], [4.271, 1.732, 15.363], [6.481, 3.07, 15.385], [6.516, 4.594, 13.39], [4.281, 5.883, 9.337], [4.25, 7.497, 11.423], [6.426, 8.764, 11.383], [6.39, 10.62, 9.295], [4.3, 5.748, 13.157], [4.356, 7.478, 15.316], [6.724, 8.938, 15.406], [6.509, 10.72, 13.355], [0.115, 0.053, 17.55], [0.059, 1.581, 19.705], [2.181, 3.156, 19.721], [2.183, 4.545, 17.562], [0.094, 0.086, 21.902], [0.051, 1.589, 24.091], [2.196, 3.144, 24.078], [2.207, 4.536, 21.891], [0.008, 5.9, 17.623], [0.062, 7.546, 19.686], [2.213, 9.12, 19.706], [2.198, 10.658, 17.566], [0.16, 6.018, 21.806], [0.043, 7.553, 24.089], [2.273, 9.196, 24.083], [2.198, 10.668, 21.884], [4.202, 0.138, 17.519], [4.253, 1.574, 19.708], [6.439, 3.001, 19.597], [6.409, 4.551, 17.563], [4.226, 0.168, 21.938], [4.249, 1.596, 24.093], [6.407, 2.996, 24.2], [6.427, 4.55, 21.892], [4.269, 6.055, 17.562], [4.241, 7.53, 19.704], [6.399, 8.912, 19.725], [6.425, 10.657, 17.567], [4.168, 6.169, 21.896], [4.214, 7.524, 24.095], [6.289, 8.981, 24.068], [6.426, 10.656, 21.883], [0.115, 0.053, 26.236], [0.059, 1.581, 28.391], [2.181, 3.156, 28.407], [2.183, 4.545, 26.248], [0.094, 0.086, 30.588], [0.051, 1.589, 32.777], [2.196, 3.144, 32.764], [2.207, 4.536, 30.577], [0.008, 5.9, 26.309], [0.062, 7.546, 28.372], [2.213, 9.12, 28.392], [2.198, 10.658, 26.252], [0.16, 6.018, 30.492], [0.043, 7.553, 32.775], [2.273, 9.196, 32.769], [2.198, 10.668, 30.57], [4.202, 0.138, 26.205], [4.253, 1.574, 28.394], [6.439, 3.001, 28.283], [6.409, 4.551, 26.249], [4.226, 0.168, 30.624], [4.249, 1.596, 32.779], [6.407, 2.996, 32.886], [6.427, 4.55, 30.578], [4.269, 6.055, 26.248], [4.241, 7.53, 28.39], [6.399, 8.912, 28.411], [6.425, 10.657, 26.253], [4.168, 6.169, 30.582], [4.214, 7.524, 32.781], [6.289, 8.981, 32.754], [6.426, 10.656, 30.569]]}, "superlattice_after_relaxing": {"cell_A": [[8.607, 0.0, 0.0], [0.0, 12.172, 0.0], [0.0, 0.0, 33.84]], "symbols": ["Hg", "S", "Mg", "S", "Mg", "S", "Mg", "S", "Hg", "S", "Mg", "Te", "Mg", "S", "Hg", "S", "Mg", "Te", "Mg", "S", "Mg", "S", "Mg", "S", "Hg", "S", "Mg", "Te", "Mg", "Te", "Mg", "Te", "Hg", "S", "Mg", "S", "Mg", "S", "Mg", "S", "Hg", "S", "Mg", "Te", "Mg", "S", "Hg", "S", "Mg", "Te", "Mg", "S", "Mg", "S", "Mg", "S", "Hg", "S", "Mg", "Te", "Mg", "Te", "Mg", "Te", "In", "As", "In", "P", "In", "As", "In", "P", "In", "As", "In", "As", "In", "Sb", "In", "As", "In", "As", "In", "P", "In", "P", "In", "Sb", "In", "P", "In", "Sb", "In", "P", "In", "Sb", "In", "As", "In", "P", "In", "As", "In", "P", "In", "As", "In", "As", "In", "Sb", "In", "As", "In", "As", "In", "P", "In", "P", "In", "Sb", "In", "P", "In", "Sb", "In", "P", "In", "Sb"], "positions_A": [[8.644, 0.169, 0.962], [0.037, 1.651, 3.217], [1.974, 3.129, 3.121], [2.179, 4.493, 1.071], [0.179, 0.121, 5.161], [0.032, 1.647, 7.144], [2.144, 3.0, 7.201], [2.104, 4.482, 5.187], [0.017, 6.038, 1.068], [0.039, 7.427, 3.362], [2.161, 8.783, 3.459], [2.215, 10.559, 1.27], [0.023, 5.862, 5.254], [0.046, 7.372, 7.194], [2.098, 9.033, 7.185], [2.108, 10.676, 5.12], [4.292, 0.155, 0.956], [4.302, 1.66, 3.224], [6.667, 3.097, 3.18], [6.413, 4.504, 1.153], [4.137, -0.086, 5.364], [4.281, 1.626, 7.188], [6.479, 2.967, 7.187], [6.527, 4.491, 5.208], [4.258, 6.182, 0.811], [4.269, 7.391, 3.2], [6.453, 8.607, 3.254], [6.409, 10.559, 1.224], [4.306, 5.629, 4.924], [4.38, 7.388, 7.076], [6.749, 8.861, 7.183], [6.522, 10.65, 5.141], [8.549, 0.126, 9.29], [0.021, 1.646, 11.466], [1.971, 3.105, 11.365], [2.1, 4.368, 9.28], [0.178, 0.081, 13.376], [0.034, 1.62, 15.392], [2.148, 3.023, 15.424], [2.094, 4.49, 13.399], [0.01, 5.918, 9.322], [0.02, 7.436, 11.479], [2.144, 8.829, 11.632], [2.178, 10.602, 9.447], [0.016, 5.881, 13.409], [0.067, 7.366, 15.382], [2.061, 9.192, 15.592], [2.093, 10.657, 13.351], [4.312, 0.168, 9.135], [4.299, 1.626, 11.448], [6.654, 3.089, 11.377], [6.509, 4.357, 9.281], [4.122, -0.128, 13.593], [4.256, 1.604, 15.42], [6.45, 2.982, 15.363], [6.512, 4.51, 13.385], [4.281, 5.81, 9.343], [4.257, 7.4, 11.463], [6.432, 8.659, 11.39], [6.388, 10.523, 9.309], [4.288, 5.677, 13.218], [4.302, 7.451, 15.364], [6.724, 8.805, 15.34], [6.514, 10.633, 13.33], [0.004, 0.18, 17.574], [0.041, 1.677, 19.721], [2.153, 3.248, 19.682], [2.146, 4.534, 17.497], [0.083, 0.135, 21.884], [0.041, 1.677, 24.049], [2.182, 3.238, 24.041], [2.202, 4.628, 21.855], [0.009, 5.945, 17.542], [0.031, 7.64, 19.572], [2.187, 9.201, 19.671], [2.105, 10.802, 17.571], [0.146, 6.101, 21.701], [0.034, 7.627, 24.007], [2.257, 9.281, 24.055], [2.204, 10.748, 21.856], [4.249, 0.117, 17.544], [4.254, 1.669, 19.652], [6.449, 3.108, 19.523], [6.449, 4.536, 17.421], [4.224, 0.267, 21.889], [4.241, 1.693, 24.046], [6.402, 3.095, 24.157], [6.406, 4.641, 21.839], [4.286, 5.924, 17.735], [4.235, 7.621, 19.695], [6.381, 9.048, 19.641], [6.456, 10.637, 17.367], [4.157, 6.277, 21.884], [4.203, 7.618, 24.079], [6.282, 9.061, 24.039], [6.404, 10.729, 21.849], [0.108, 0.153, 26.199], [0.049, 1.673, 28.355], [2.167, 3.247, 28.376], [2.171, 4.636, 26.218], [0.085, 0.198, 30.564], [0.017, 1.705, 32.742], [2.206, 3.178, 32.721], [2.203, 4.621, 30.559], [0.002, 6.001, 26.253], [0.054, 7.632, 28.338], [2.198, 9.22, 28.357], [2.187, 10.754, 26.216], [0.149, 6.09, 30.456], [0.019, 7.623, 32.739], [2.248, 9.243, 32.653], [2.199, 10.792, 30.523], [4.202, 0.224, 26.147], [4.243, 1.67, 28.331], [6.432, 3.095, 28.262], [6.406, 4.642, 26.221], [4.227, 0.311, 30.582], [4.241, 1.635, 32.771], [6.361, 3.062, 32.886], [6.419, 4.629, 30.578], [4.263, 6.14, 26.21], [4.232, 7.633, 28.332], [6.396, 9.007, 28.393], [6.426, 10.742, 26.224], [4.169, 6.244, 30.487], [4.226, 7.636, 32.641], [6.296, 9.091, 32.714], [6.414, 10.775, 30.543]]}, "run_times": ["r²SCAN+rVV10 relaxation of a strained layer in VASP, 2 runs (32 atoms): 3,590 to 4,198 s each on 16 vCPUs (AMD EPYC, Intel Xeon).", "r²SCAN and HSE06 levels of a strained layer in VASP, 2 runs (32 atoms): 2,059 to 2,203 s each on 16 vCPUs (AMD EPYC, Intel Xeon).", "r²SCAN levels of a strained layer, without and with spin–orbit coupling, in VASP, 2 runs (32 atoms): 595 to 1,018 s each on 16 vCPUs (AMD EPYC).", "r²SCAN relaxation of the superlattice in VASP (128 atoms): 9,113 s on 60 vCPUs (AMD EPYC)."]}